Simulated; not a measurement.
{"formula": "YAuTe2", "space_group": "Cm", "property": "band gap", "method": {"name": "HSE06, without phonons or spin–orbit coupling, but for the values that name the coupling", "program": "dft", "known_error": "In our tests on 150 semiconductors to which it gave 1 to 4 eV, HSE06 missed the measured gap by 0.3 eV on average, and was up to about 1 eV too narrow in ionic ones."}, "notes": ["The change that spin–orbit coupling makes to the gap is from HSE06 made self-consistent with it.", "In our tests on 16 gaps under 4 eV, HSE06 with the coupling was 0.2 eV narrower than measured on average, and it can be 1 eV narrower in an ionic crystal."], "caution": "The crystal's structure or ground state is in some doubt; see the notes after the results.", "structure": {"cell": {"a": 14.331, "b": 8.097, "c": 4.15, "beta": 105.75}, "sites": [["Y", "2a", 0, 0, 0], ["Y", "2a", 0.4165, 0, 0.9648], ["Au", "4b", 0.0662, 0.2734, 0.4915], ["Te", "2a", 0.1758, 0, 0.7424], ["Te", "2a", 0.6353, 0, 0.1261], ["Te", "4b", 0.3732, 0.2702, 0.4264]], "relaxed_in": "r²SCAN+rVV10", "starting_structure": "a calculated one from the Alexandria database"}, "values": {"band_gap_eV": 1.08, "gap_type": "direct", "valence_top_at": "Γ", "conduction_bottom_at": "Γ", "least_direct_gap_eV": 1.08, "band_gap_with_spin_orbit_eV": 0.92, "gap_type_with_spin_orbit": "indirect, but nearly direct", "least_direct_gap_with_spin_orbit_eV": 0.94}, "ground_state": {"method": "r²SCAN+rVV10", "program": "dft", "energy_above_hull_meV_per_atom": 58, "band_gap_eV": 0.79, "band_gap_with_spin_orbit_eV": 0.67, "magnetic_order": "none"}, "notes_on_the_results": {"notes": ["The remaining notes are on the crystal's structure and ground state.", "Another structure of this formula, one from Alexandria in space group Cm too but with its atoms arranged differently, lies 15 meV per atom below the crystal."]}, "run_times": {"this_property": ["HSE06 single point with band energies, 2 runs (8 atoms): 15 s (16 k-points, bands at 2 k-points) and 33 s (75 k-points, bands at 6 k-points) on 16 vCPUs (AMD EPYC).", "HSE06+SOC single point with band energies (8 atoms, 16 k-points, bands at 2 k-points): 1.8 min on 16 vCPUs (AMD EPYC).", "Together these used 42 vCPU-minutes."]}}